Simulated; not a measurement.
{"material": "amorphous Si₇₁H₂₄B₅ at 1.995 g/cm³", "family": "covalent amorphous films", "design": {"base": "Si", "second": "B", "second_percent": 5, "third": "H", "third_percent": 24, "fourth": null, "fourth_percent": 0, "packing": 90}, "nominal_atomic_percent": {"B": 5.0, "H": 24.0, "Si": 71.0}, "method": "One cell of this glass, which learned potentials quenched from the melt and DFT then relaxed. One cell's values scatter about the glass's. Springs hindered gas molecules from forming while it was hot, and where there is Si they also hinder any O from bonding to C or H. The density is an input. So fast a quench leaves far more dangling bonds than a real film has, and the composition may really crystallise or unmix. VASP then calculated the cells in r²SCAN+rVV10 at one k-point, without spin. A cell counts as relaxed if no force is over 0.15 eV/Å. A learned potential proposes how the ions follow a strain or a field, and directions in which it slides are pinned. That can leave one cell's modulus a fifth too high. The moduli are Voigt's averages, an upper bound. Neighbours are counted within 0.4 Å of the sum of their covalent radii but not across four-membered rings, and their means are over the atoms other than hydrogen. The mean bond length averages each kind of bond's median, and leaves out bonds to hydrogen. The formation energy is from the elements' crystals and molecules, whose runs had their own cutoff and k-meshes, with no correction. The electrons' responses are plain r²SCAN's. The spectrum is of independent electrons on a finer mesh, with the empty bands raised by HSE06's shift. The index is at 633 nm, from ε∞ in a finite field, with that spectrum's dispersion. A defect's absorption can pull a cell's index below √ε∞.", "check_against_measurements": {"summary": "Against measurements on deposited films, at their measured densities, this method's mean error, and its root-mean-square error in a change, were: Young's modulus 15% high and 31% (9 cases, and 4 with no value); index 31% high and 76% (10 cases, and 7 with no value); dielectric constant κ 4% low and 23% (13 cases, and 1 with no value). Over amorphous materials of all sorts, they were 1% high and 2% for 50 bond lengths, and 1% high and 13% for 53 coordination numbers. The index did no better than predicting no change. No formation energy or thermal conductivity was compared.", "properties": {"Young's modulus": {"bar": "missed, with an error in a change of 31%, against a bar of 22% and 143% for predicting no change", "least_change_taken_as_resolved": "37%"}, "dielectric constant κ": {"bar": "missed, with an error in a change of 23%, against a bar of 15% and 40% for predicting no change", "least_change_taken_as_resolved": "27%"}, "mean bond length": {"bar": "missed, with an error in a change of 2.7% among films, against a bar of 2% and 22% for predicting no change", "least_change_taken_as_resolved": "4%"}, "mean coordination number": {"bar": "missed, with an error in a change of 13% (15% among films), against a bar of 10% and 69% for predicting no change", "least_change_taken_as_resolved": "17%"}}, "failed": {"refractive index": "an error in a change of 76%, against a bar of 3.5% and 18% for predicting no change"}}, "caution": "Some of these results are doubtful; see the notes after them.", "atoms_in_the_cell": {"B": 6, "H": 28, "Si": 83}, "density_g_per_cm3": 1.995, "youngs_modulus_gpa": 74.93, "mean_coordination": 4.0, "mean_bond_length_angstrom": 2.314, "formation_energy_ev_per_atom": 0.212, "pressure_gpa": 0.54, "bulk_modulus_gpa": 53.517, "shear_modulus_gpa": 29.578, "failures": [], "structure_from_the_learned_potential": {"cubic_cell_side_angstrom": 12.636, "positions_angstrom": {"B": [[10.173, 6.164, 10.742], [5.772, 5.098, 1.825], [1.959, 9.076, 10.139], [9.966, 6.221, 9.132], [2.716, 10.997, 5.525], [11.138, 5.075, 9.652]], "H": [[8.505, 0.757, 4.263], [1.715, 2.43, 11.341], [12.631, 11.332, 8.241], [4.207, 11.429, 9.902], [4.151, 12.081, 12.289], [1.967, 11.325, 4.655], [8.816, 11.771, 9.095], [11.329, 10.098, 9.853], [12.219, 5.524, 9.362], [5.814, 5.45, 0.664], [12.487, 11.007, 5.441], [2.132, 10.733, 6.554], [3.622, 12.628, 7.635], [10.589, 1.647, 0.407], [2.932, 1.8, 12.486], [0.465, 0.108, 6.193], [8.935, 12.48, 12.584], [11.091, 11.82, 1.551], [2.547, 12.552, 3.422], [1.684, 0.914, 8.211], [5.004, 2.342, 11.531], [1.116, 9.743, 9.602], [0.321, 0.442, 3.191], [9.752, 9.726, 11.384], [7.144, 1.811, 11.853], [2.581, 9.694, 10.965], [10.364, 0.373, 10.689], [11.391, 10.624, 12.276]], "Si": [[10.168, 12.242, 2.649], [4.43, 2.599, 8.658], [5.266, 8.533, 12.084], [4.38, 11.463, 0.992], [9.566, 7.47, 7.607], [7.674, 5.414, 2.393], [7.475, 3.458, 5.698], [9.532, 11.624, 7.783], [3.221, 2.142, 1.263], [6.388, 9.943, 8.22], [8.11, 7.153, 5.742], [11.926, 3.257, 2.528], [6.599, 10.432, 11.664], [3.677, 0.303, 2.557], [6.732, 9.249, 2.8], [11.751, 6.857, 2.67], [1.006, 7.414, 10.781], [11.998, 5.013, 6.166], [11.542, 7.363, 11.57], [0.553, 8.475, 3.523], [8.467, 5.513, 11.616], [3.258, 8.154, 8.893], [2.264, 3.469, 4.518], [6.023, 6.872, 6.901], [4.96, 3.591, 10.735], [7.68, 10.863, 6.56], [4.283, 6.166, 2.611], [8.603, 5.18, 4.48], [11.879, 9.729, 5.009], [11.007, 4.994, 3.969], [3.569, 9.232, 5.159], [6.129, 0.928, 8.699], [9.991, 10.131, 3.745], [0.643, 6.874, 6.789], [4.531, 8.498, 3.079], [10.266, 8.55, 2.032], [10.356, 4.735, 7.815], [3.971, 2.05, 5.266], [6.563, 6.39, 9.12], [11.657, 9.307, 0.276], [12.181, 1.247, 5.955], [2.535, 5.465, 1.106], [4.683, 7.102, 10.396], [5.689, 11.536, 9.809], [3.625, 5.31, 11.561], [4.728, 8.778, 7.147], [1.986, 7.509, 5.008], [6.667, 11.1, 1.279], [11.481, 10.414, 8.415], [11.372, 3.394, 10.72], [7.096, 4.341, 10.172], [8.415, 9.151, 11.106], [1.636, 3.532, 2.247], [5.237, 3.446, 6.635], [10.41, 1.146, 7.487], [7.233, 1.354, 4.767], [0.807, 3.168, 6.324], [11.707, 1.14, 3.622], [10.835, 3.125, 0.435], [3.916, 12.48, 6.18], [1.184, 8.975, 1.287], [5.356, 1.625, 3.478], [8.021, 9.397, 4.765], [7.902, 8.346, 9.028], [8.305, 0.152, 1.267], [7.961, 2.308, 9.354], [0.61, 6.766, 0.733], [3.18, 5.592, 4.537], [7.405, 7.482, 12.345], [3.586, 9.286, 1.072], [6.284, 0.074, 6.455], [8.948, 2.951, 7.375], [10.188, 1.583, 9.832], [7.279, 2.201, 0.658], [8.724, 4.044, 0.786], [4.239, 5.487, 6.544], [1.994, 2.37, 8.283], [2.483, 6.134, 8.053], [1.0, 3.156, 10.26], [1.82, 5.325, 10.133], [5.364, 3.122, 1.707], [8.132, 7.644, 1.844], [11.62, 8.539, 7.048]]}}, "structure_relaxed_by_dft": {"cubic_cell_side_angstrom": 12.636, "positions_angstrom": {"B": [[10.197, 6.158, 10.732], [5.759, 5.069, 1.805], [2.008, 9.064, 10.224], [9.986, 6.2, 9.111], [2.66, 11.015, 5.545], [11.131, 5.035, 9.656]], "H": [[8.544, 0.777, 4.306], [1.702, 2.446, 11.359], [0.01, 11.357, 8.206], [4.202, 11.449, 9.903], [4.162, 12.099, 12.268], [1.873, 11.382, 4.715], [8.795, 11.802, 9.105], [11.362, 10.176, 9.888], [12.186, 5.558, 9.326], [5.826, 5.429, 0.631], [12.4, 11.042, 5.524], [2.117, 10.713, 6.601], [3.651, 0.025, 7.646], [10.618, 1.612, 0.422], [2.924, 1.714, 12.465], [0.502, 0.111, 6.176], [8.949, 12.455, 12.585], [11.106, 11.801, 1.565], [2.6, 12.484, 3.466], [1.7, 0.876, 8.208], [5.004, 2.355, 11.575], [1.155, 9.757, 9.718], [0.339, 0.433, 3.187], [9.769, 9.72, 11.3], [7.133, 1.775, 11.823], [2.594, 9.625, 11.121], [10.375, 0.33, 10.662], [11.326, 10.634, 12.261]], "Si": [[10.169, 12.259, 2.644], [4.432, 2.585, 8.66], [5.235, 8.58, 12.086], [4.375, 11.483, 0.973], [9.51, 7.49, 7.607], [7.672, 5.404, 2.354], [7.461, 3.49, 5.677], [9.521, 11.656, 7.794], [3.215, 2.092, 1.234], [6.365, 9.976, 8.213], [8.096, 7.164, 5.718], [11.948, 3.263, 2.528], [6.621, 10.459, 11.678], [3.694, 0.286, 2.582], [6.701, 9.258, 2.813], [11.725, 6.871, 2.675], [1.006, 7.378, 10.723], [12.079, 5.02, 6.176], [11.561, 7.384, 11.549], [0.507, 8.538, 3.561], [8.472, 5.46, 11.586], [3.311, 8.219, 8.934], [2.299, 3.43, 4.485], [5.992, 6.9, 6.856], [4.957, 3.572, 10.729], [7.686, 10.888, 6.563], [4.29, 6.164, 2.612], [8.595, 5.206, 4.46], [11.819, 9.76, 5.054], [11.029, 4.998, 3.982], [3.505, 9.255, 5.12], [6.154, 0.933, 8.699], [9.949, 10.156, 3.743], [0.67, 6.933, 6.837], [4.507, 8.488, 3.075], [10.241, 8.581, 2.007], [10.459, 4.64, 7.816], [4.012, 2.042, 5.248], [6.566, 6.356, 9.051], [11.652, 9.331, 0.265], [12.195, 1.236, 5.94], [2.523, 5.482, 1.127], [4.752, 7.021, 10.449], [5.689, 11.552, 9.818], [3.629, 5.273, 11.595], [4.706, 8.811, 7.136], [1.955, 7.487, 4.999], [6.661, 11.113, 1.292], [11.481, 10.464, 8.436], [11.366, 3.354, 10.736], [7.091, 4.326, 10.132], [8.416, 9.175, 11.06], [1.659, 3.513, 2.22], [5.24, 3.468, 6.647], [10.423, 1.168, 7.465], [7.248, 1.359, 4.775], [0.852, 3.143, 6.301], [11.723, 1.141, 3.616], [10.835, 3.097, 0.448], [3.902, 12.482, 6.185], [1.15, 8.999, 1.324], [5.391, 1.608, 3.454], [7.987, 9.411, 4.774], [7.85, 8.339, 9.01], [8.309, 0.155, 1.265], [7.983, 2.307, 9.344], [0.587, 6.777, 0.757], [3.157, 5.574, 4.517], [7.443, 7.458, 12.24], [3.554, 9.318, 1.078], [6.269, 0.084, 6.463], [8.929, 2.958, 7.348], [10.192, 1.557, 9.83], [7.254, 2.177, 0.627], [8.718, 4.014, 0.761], [4.225, 5.495, 6.517], [2.006, 2.335, 8.276], [2.555, 6.155, 8.092], [1.0, 3.139, 10.248], [1.851, 5.288, 10.126], [5.344, 3.096, 1.683], [8.08, 7.65, 1.815], [11.593, 8.554, 7.1]]}}, "notes_on_the_results": {"known_limit": "A later test found that the cells of amorphous Si₇₁H₂₄B₅ at 1.995 g/cm³ (a packing of 90) have partly unmixed. On average, Si is 93% of the atoms in a cell's richer half and 53% in the other, where a random mix would give about 78% and 64%. The means over the cells may therefore depend on their size, and needn't be a uniform film's. "}, "run_times": ["melt and quenches on learned NEPs in LAMMPS, and an anneal on PET-MAD-S 1.6, 6 runs (117 to 123 atoms): 2,581 to 3,080 s each on 4 vCPUs (Intel Xeon).", "r²SCAN+rVV10 relaxation in VASP, 6 runs (117 to 123 atoms): 273 to 544 s each on 16 vCPUs (AMD EPYC, Intel Xeon).", "r²SCAN response to a field in VASP, 4 runs (117 to 123 atoms): 831 to 1,766 s each on 16 vCPUs (AMD EPYC, Intel Xeon).", "r²SCAN+rVV10 force constants in VASP, 4 runs (117 to 123 atoms): 357 to 834 s each on 16 vCPUs (AMD EPYC, Intel Xeon).", "r²SCAN+rVV10 elastic constants in VASP, 6 runs (117 to 123 atoms): 661 to 1,071 s each on 16 vCPUs (AMD EPYC, Intel Xeon).", "HSE06 levels in VASP, 4 runs (117 to 123 atoms): 74 to 199 s each on 16 vCPUs (AMD EPYC).", "r²SCAN optical spectrum in VASP, 4 runs (117 to 123 atoms): 269 to 443 s each on 16 vCPUs (AMD EPYC, Intel Xeon)."]}